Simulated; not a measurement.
{"formula": "SrF2", "space_group": "Fm-3m", "property": "the volume at which its energy is least, and the bulk modulus", "method": {"name": "AFQMC on the volume, starting from the crystal as relaxed in r²SCAN", "program": "Our DFT code; VASP 6.6.1", "by_quantity": ["bulk modulus: AFQMC, under hydrostatic pressure; in a supercell of 6 atoms, carried to the infinite crystal by the RPA", "volume: AFQMC; in a supercell of 6 atoms, carried to the infinite crystal by the RPA"], "in_general": "Auxiliary-field quantum Monte Carlo (AFQMC), without a constraint, in a supercell of up to 168 electrons, carried to the infinite crystal by Hartree–Fock and the random-phase approximation (RPA). It takes three volumes, without vibrations. For twelve simple crystals its volumes lay 0.9% above the measurements in Goldzak et al. (2022) on average, and r²SCAN's 1.2%. Its bulk moduli missed by 2% (at most 8%), and r²SCAN's by 3%. Our DFT code does the random walk, with harder atomic datasets than a ground state's, at their own cutoff. VASP gives Hartree–Fock and the RPA. Our own scripts choose the supercells, extrapolate in the basis and the k-mesh, and add the parts.", "caveats": ["Our DFT code calculated the energy by auxiliary-field quantum Monte Carlo (AFQMC) at 14.64, 16.18 and 17.88 Å³ per atom, in a supercell of 6 atoms at one k-point, with a basis made from PBEsol's orbitals. VASP carried it to the infinite crystal by the random-phase approximation (RPA) on Hartree–Fock orbitals.", "The errors are judged from the walk's noise, and from our tests on other crystals against measurements and in larger supercells."]}, "notes": ["Our DFT code calculated the energy by auxiliary-field quantum Monte Carlo (AFQMC) at 14.64, 16.18 and 17.88 Å³ per atom, in a supercell of 6 atoms at one k-point, with a basis made from PBEsol's orbitals. VASP carried it to the infinite crystal by the random-phase approximation (RPA) on Hartree–Fock orbitals.", "The errors are judged from the walk's noise, and from our tests on other crystals against measurements and in larger supercells. The curve's shape is r²SCAN's: the volume takes only its slope from AFQMC, and the bulk modulus its curvature too."], "values": {"volume_by_AFQMC_in_Å³_per_atom": 16.16, "correction_by_AFQMC_to_the_volume_in_%": -0.1, "bulk_modulus_by_AFQMC_in_GPa": 78}, "structure": {"cell": {"a": 5.791}, "sites": [["Sr", "4a", 0, 0, 0], ["F", "8c", 0.25, 0.25, 0.25]], "relaxed_in": "r²SCAN", "starting_structure": "a measured one from the Crystallography Open Database"}, "notes_on_the_results": {"notes": ["Volume by AFQMC: 16.16 ± 0.24 Å³ per atom, with the atoms at rest, which is 0.1% smaller than r²SCAN's 16.18. That makes a = 5.788 ± 0.029 Å. The difference is no more than the error, so it doesn't settle which volume is the larger.", "Bulk modulus by AFQMC: 78 ± 7 GPa, at that volume. On the same path r²SCAN gives 74 GPa, at its own volume.", "From the smallest volume to the largest, AFQMC's energy changes by −4 meV per atom, and r²SCAN's by −7. Of AFQMC's, Hartree–Fock gives −76, the RPA's correlation 77 and the walk −6.", "Found in the same way, and set against r²SCAN's, the volume with Hartree–Fock alone is about 5% larger, and with the RPA on Hartree–Fock orbitals it is about 1% smaller."], "on_the_method": {"uncertainty_of_the_calculation": {"bulk modulus": "7.0 GPa", "volume": "0.24 Å³ per atom"}}}, "run_times": {"this_calculation": ["Our DFT code, PBEsol ground state (3 atoms, 80 k-points): 2 s on 4 vCPUs (Intel Xeon).", "Our DFT code, r²SCAN relaxation in a fixed cell, 3 runs (3 atoms, 9×9×9 k-mesh, 1 step): 2 s each on 4 vCPUs (Intel Xeon), summing to 6 s.", "Our DFT code, free-projection AFQMC energy with its PBEsol orbitals, 3 runs (6 atoms, 1 k-point, 44 correlated electrons, 143 orbitals, statistical error of 0.9 meV per atom): 3.4 to 3.7 min each on 16 vCPUs (Intel Xeon), summing to 11 min."]}}